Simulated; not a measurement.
{"formula": "Sr2CuZrSe5", "space_group": "Cmc2_1", "property": "relaxed structure and formation energy", "method": {"name": "r²SCAN+rVV10", "program": "dft"}, "notes": ["A learned potential took the relaxation's first steps, and DFT finished it. No distortion of lower symmetry was looked for, except any that an order of spins or orbitals brings, so the crystal may be unstable against one.", "The hull is built from a list of measured and predicted phases of these elements, in the same method. Most of those were relaxed by a learned potential and then loosely by DFT, which in a few left the potential's cell as it was.", "In our tests the cohesive energies of 22 transition metals missed by 0.4 eV per atom on average, and a compound carries its elements' errors in proportion.", "The states at the Fermi level are averaged over about 0.1 eV.", "A label such as Sr1 counts that element's sites, in the structure's order.", "Our list of phases has no other structure of this formula, so none was compared."], "values": {"formation_energy_eV_per_atom": -1.597, "energy_above_hull_meV_per_atom": 34, "cohesive_energy_eV_per_atom": 4.65, "band_gap_eV": 0.0, "states_at_fermi_level_per_eV_per_atom": 0.38, "unenhanced_sommerfeld_coefficient_mJ_per_K2_per_mol_of_atoms": 0.89, "density_g_per_cm3": 5.41, "volume_Å3_per_atom": 24.71, "magnetic_order": "none", "dimensions_of_bonding": 3, "is_polar": true, "nearest_neighbours_Å": {"Cu–Se": 2.36, "Zr–Se": 2.68, "Sr–Se": 3.04}, "neighbours": {"Sr1": "8 Se (7 at 3.04 to 3.32 and 1 at 3.85 Å) [1 more Se at 3.97 Å]", "Sr2": "8 Se at 3.06 to 3.50 Å", "Cu": "4 Se (1 at 2.36, 2 at 2.38 and 1 at 2.48 Å) and 2 Zr at 3.24 Å [CuSe₄ tetrahedron, angles 100 to 114°]", "Zr": "6 Se at 2.68 to 2.74 Å and 2 Cu at 3.24 Å [ZrSe₆ octahedron, angles 86 to 95°]", "Se1": "2 Cu at 2.38 Å (114° apart), 1 Zr at 2.73 Å and 2 Sr at 3.50 and 3.85 Å", "Se2": "2 Zr at 2.71 Å (95° apart) and 3 Sr (2 at 3.21 and 1 at 3.23 Å)", "Se3": "1 Cu at 2.48 Å, 2 Zr at 2.74 Å and 3 Sr (2 at 3.29 and 1 at 3.32 Å)", "Se4": "1 Zr at 2.68 Å and 4 Sr (2 at 3.06 and 2 at 3.08 Å)", "Se5": "1 Cu at 2.36 Å and 4 Sr (2 at 3.04 and 2 at 3.06 Å)"}, "shortest_distances_of_other_pairs_Å": {"Sr–Cu": 3.75, "Sr–Sr": 3.99, "Cu–Cu": 3.99, "Zr–Zr": 3.99}, "lowest_mixture_of_other_formulas": [{"formula": "SrSe", "space_group": "Fm-3m", "share_of_atoms": 0.444, "formation_energy_eV_per_atom": -2.388, "structure_is_from": "the Materials Project"}, {"formula": "Cu2ZrSe3", "space_group": "C2/m", "share_of_atoms": 0.333, "formation_energy_eV_per_atom": -0.879, "structure_is_by_analogy": true}, {"formula": "ZrSe3", "space_group": "P2_1/m", "share_of_atoms": 0.222, "formation_energy_eV_per_atom": -1.243, "structure_is_from": "the Materials Project"}], "energy_above_that_mixture_meV_per_atom": 34}, "structure": {"cell": {"a": 3.986, "b": 17.898, "c": 12.468}, "sites": [["Sr", "4a", 0, 0.1199, 0], ["Sr", "4a", 0, 0.1187, 0.3595], ["Cu", "4a", 0, 0.4346, 0.1024], ["Zr", "4a", 0, 0.1949, 0.6884], ["Se", "4a", 0, 0.0429, 0.7016], ["Se", "4a", 0, 0.2983, 0.3354], ["Se", "4a", 0, 0.3038, 0.0377], ["Se", "4a", 0, 0.3445, 0.681], ["Se", "4a", 0, 0.4994, 0.937]], "relaxed_in": "r²SCAN+rVV10", "before_relaxation": {"source": "a calculated one from the Alexandria database", "space_group": "Cmc2_1", "cell": {"a": 4.013, "b": 18.215, "c": 12.599}, "sites": [["Sr", "4a", 0, 0.1188, 0], ["Sr", "4a", 0, 0.1192, 0.3601], ["Cu", "4a", 0, 0.432, 0.105], ["Zr", "4a", 0, 0.1945, 0.6897], ["Se", "4a", 0, 0.0455, 0.7058], ["Se", "4a", 0, 0.2975, 0.337], ["Se", "4a", 0, 0.3029, 0.0394], ["Se", "4a", 0, 0.3439, 0.6815], ["Se", "4a", 0, 0.4979, 0.9402]]}}, "notes_on_the_results": {"notes": ["Through its 8 Se, Sr1 shares faces with 3 Sr, edges with 3 Sr, 2 Cu and 3 Zr, and corners with 4 Sr, 1 Cu and 3 Zr. Through its 8 Se, Sr2 shares faces with 3 Sr, edges with 3 Sr, 2 Cu and 3 Zr, and corners with 4 Sr, 2 Cu and 3 Zr. Through its 4 Se, Cu shares edges with 4 Sr and 2 Zr, and corners with 3 Sr and 2 Cu (Cu–Se–Cu 114°). Through its 6 Se, Zr shares edges with 6 Sr, 2 Cu and 2 Zr, and corners with 6 Sr.", "The formation energy is relative to fcc Sr (ferromagnetic in r²SCAN+rVV10, unlike the real metal; the moments lower that metal by about 8 meV per Sr atom), fcc Cu, ω-Zr (lower in r²SCAN+rVV10 than its usual form) and trigonal Se.", "No lower state came from starting with parallel or opposed spins."], "on_the_method": {"known_error": "On compounds with a large volume per atom in our tests, it missed measured formation enthalpies by 0.06 eV per atom and volumes by 1.7% on average. Its competing phases and elements may have used any of our builds. Put on one zero, their energies agreed within 0.13 meV per atom in nine of ten, but about one magnetic run in fifty ended in another state."}}, "run_times": {"relaxation_and_ground_state": ["The learned potential PET-MAD, first guess at the structure, which DFT may not use (18 atoms): 13 s on 4 vCPUs (AMD EPYC).", "r²SCAN+rVV10 single point (18 atoms, 24 k-points, spin-polarised): 45 s on 4 vCPUs (AMD EPYC).", "r²SCAN+rVV10 single point, 10 runs: from 14 s (18 atoms, 80 k-points, light settings) to 82 s (36 atoms, 40 k-points, spin-polarised, light settings) on 16 vCPUs (AMD EPYC), summing to 7.3 min.", "r²SCAN+rVV10 relaxation (18 atoms, 80 k-points, 6 steps): 31 s on 16 vCPUs (AMD EPYC).", "r²SCAN+rVV10 single point with band energies (18 atoms, 120 k-points, bands at 118 k-points): 49 s on 16 vCPUs (AMD EPYC).", "Together these used 2.4 vCPU-hours."]}}